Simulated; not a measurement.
{"conductor": "Co (fcc)", "space_group": "Fm-3m (225)", "shape": "a free-standing wire along [110]", "atoms_in_the_bare_cut's_repeat": "Co30", "nominal_diameter_nm_at_PBEsol's_lattice": 1.27, "series": ["The wires of Co (fcc) along [110]", "Conductors' bare wires of about 1.25 nm in diameter"], "about": "The ballistic conductance counts the channels that are open along the current, with the atoms at rest. It's the most that this perfect periodic structure could pass, with ideal contacts, and isn't a resistivity: a real line conducts far less once it's longer than a mean free path, and roughness can scatter its surface's states most.", "method": "Plane-wave PAW DFT in VASP, in PBEsol, r²SCAN and RPBE, at 450 eV, with the datasets Co, about 11 Å of vacuum and no dipole correction. The structure is PBEsol's, and in r²SCAN and RPBE it's scaled evenly to that method's own bulk volume, without being relaxed again. The self-consistent run, which gives the work function, has a Gaussian smearing of 0.06 eV, and k-points that span 60 Å or more. In its fixed potential we took the bands and their slopes at 78 k-points in PBEsol, on a mesh that is 3 times as fine near the Fermi level. Our own script then continued each level linearly across its cell of that mesh, found the chemical potential at 300 K, and averaged the number of open channels over the electrons' energies. The bulk's values are calculated likewise, along the same direction. The nominal diameter and cross-section are those of a cylinder that holds the conductor's atoms at the bulk's mean volume for an atom. The excess energy is at 0 K, over as much of the bulk crystal as its atoms make. 1 fΩ m² is 10⁻¹⁵ Ω m², and one quantum is 77.5 µS.", "structure_found_by": "Of the round cuts of about this diameter through the crystal, we took the one that breaks the fewest bonds for its girth, by a count of bonds and not by DFT. It keeps PBEsol's bulk lattice along its axis, in the shortest repeat. PBEsol relaxed all its atoms, both as cut and from a shaken start with no symmetry. The shaken one ended no lower, to within 9 meV, so PBEsol then relaxed the other. Longer repeats and other packings weren't searched, so it needn't be the lowest form, and a real wire might reconstruct or break up. PBEsol's relaxation has 0.1 eV of smearing, and k-points that span 80 Å or more. With those it also tried a start with parallel moments and one with mixed signs. As in the bulk, it was relaxed with moments, and the lowest state was kept. The other methods start from its moments. Each method's final run also started from larger moments, whose state is taken, with no further relaxation, if it's over 3 meV lower. PBEsol was also searched again with its final run's settings, from parallel and mixed moments, and the lowest settled state is taken if it's over 3 meV lower, in that method alone and with no further relaxation. Another magnetic order may be lower still.", "tests": "Our sums gave free electrons' exact conductance within 1% in one, two and three dimensions, but they can miscount at a node or a small gap, usually upwards, unless the mesh there is very fine. Several metals' bulk conductances are within about 1% of those that a second code, our DFT code, gave by another method, and CoSi's and CuAl2's within 3%. A finer mesh moved most tested bulks' by at most about 1%. In six wires, of Cu, Ru, Mo, NiAl, CoSi and NbAs, a cutoff of 600 eV, 5 Å more vacuum or denser k-points in the self-consistent run moved r²SCAN's conductance by at most 1.3%, its excess energy by 0.2% and its work function by 0.09 eV (2%). Two other settings matter more. ", "lab_check": "The conductance hasn't been checked against measurements. The work functions missed our check, on 24 clean faces of ten elements, in films of 1.5 nm or more, against Derry, Kern and Worth's recommended values (as arXiv:1902.07811 quotes them). On average r²SCAN's were 0.28 eV (5.9%) off, PBEsol's 0.20 eV (4.2%) and RPBE's 0.41 eV (8.7%), mostly too low, where our mark was 5%. Their changes between faces were 38 to 43% off, against a mark of 35%, though about 89% had the right sign.", "results": {"PBEsol": {"ballistic_conductance_along": {"[110]": {"in_quanta_of_2e2_over_h": 20.2, "per_area_of_the_cross_section_per_fOhm_m2": 1.23, "the_bulk's_per_fOhm_m2": 1.66, "over_the_bulk's": 0.741, "quanta_with_the_chemical_potential_shifted_by_eV": {"-0.2": 20.2, "-0.1": 19.6, "+0.1": 20.8, "+0.2": 22.4}, "percent_in_the_up_spin": 42, "conductivity_over_the_bulk's_if_all_states_had_one_lifetime": 0.781}}, "density_of_states_at_the_chemical_potential_per_eV_and_atom_of_the_conductor": 0.848, "the_bulk's_density_of_states": 1.17, "work_function_eV": 4.7, "excess_energy_eV_per_atom": 0.577, "excess_energy_per_nominal_surface_J_m2": 2.84, "moments_in_the_atoms'_spheres_muB": {"least": 1.55, "most": 1.8, "sum": 50.28}}, "r²SCAN": {"lengths_scaled_by": 1.0144, "ballistic_conductance_along": {"[110]": {"in_quanta_of_2e2_over_h": 20.3, "per_area_of_the_cross_section_per_fOhm_m2": 1.2, "the_bulk's_per_fOhm_m2": 1.3, "over_the_bulk's": 0.927, "quanta_with_the_chemical_potential_shifted_by_eV": {"-0.2": 19.8, "-0.1": 21.0, "+0.1": 20.6, "+0.2": 20.3}, "percent_in_the_up_spin": 51, "conductivity_over_the_bulk's_if_all_states_had_one_lifetime": 0.869}}, "density_of_states_at_the_chemical_potential_per_eV_and_atom_of_the_conductor": 0.76, "the_bulk's_density_of_states": 0.623, "work_function_eV": 4.55, "excess_energy_eV_per_atom": 0.556, "excess_energy_per_nominal_surface_J_m2": 2.65, "moments_in_the_atoms'_spheres_muB": {"least": 1.82, "most": 1.98, "sum": 56.64}}, "RPBE": {"lengths_scaled_by": 1.0254, "ballistic_conductance_along": {"[110]": {"in_quanta_of_2e2_over_h": 20.2, "per_area_of_the_cross_section_per_fOhm_m2": 1.17, "the_bulk's_per_fOhm_m2": 1.59, "over_the_bulk's": 0.733, "quanta_with_the_chemical_potential_shifted_by_eV": {"-0.2": 19.9, "-0.1": 19.5, "+0.1": 21.0, "+0.2": 22.4}, "percent_in_the_up_spin": 43, "conductivity_over_the_bulk's_if_all_states_had_one_lifetime": 0.788}}, "density_of_states_at_the_chemical_potential_per_eV_and_atom_of_the_conductor": 0.939, "the_bulk's_density_of_states": 1.24, "work_function_eV": 4.36, "excess_energy_eV_per_atom": 0.455, "excess_energy_per_nominal_surface_J_m2": 2.13, "moments_in_the_atoms'_spheres_muB": {"least": 1.63, "most": 1.85, "sum": 52.14}}}, "agreement_on_the_conductance_per_area": {"[110]": {"range_across_methods_as_percent_of_their_mean": 5, "it_is": "below the bulk's in every method"}}, "inside_the_wire": {"about": "In PBEsol. The shares of the conductance along [110] weigh each state by its projections on the atoms' spheres, which favour d orbitals.", "a_bond_joins_atoms_of_the_ideal_cut_within_A": 2.94, "percent_of_the_bulk's_bonds_lost": 17, "mean_change_in_a_bond's_length_percent": -1.0, "widest_distance_across_between_nuclei_A": 12.0, "percent_of_atoms_that_lost_a_bond": 53, "percent_of_the_conductance_on_those": 56}, "structure_in_PBEsol": {"repeat_A": [[2.4482, 0.0, 0.0]], "currents'_directions": {"[110]": [1.0, 0.0, 0.0]}, "atoms_A": [["Co", 0.0, 6.495, 9.062], ["Co", 0.0, 5.105, 11.03], ["Co", 1.224, 4.415, 9.066], ["Co", 1.224, 7.185, 11.025], ["Co", 1.224, 8.634, 9.051], ["Co", 1.224, 5.793, 7.042], ["Co", 0.0, 7.922, 7.046], ["Co", 1.224, 2.966, 11.04], ["Co", 1.224, 5.807, 13.049], ["Co", 0.0, 9.33, 11.033], ["Co", 0.0, 3.693, 7.047], ["Co", 0.0, 2.27, 9.059], ["Co", 0.0, 7.907, 13.044], ["Co", 0.0, 3.678, 13.046], ["Co", 0.0, 10.688, 9.066], ["Co", 0.0, 5.095, 5.111], ["Co", 1.224, 9.991, 7.085], ["Co", 1.224, 7.195, 5.108], ["Co", 1.224, 9.977, 12.999], ["Co", 1.224, 1.623, 7.092], ["Co", 0.0, 0.912, 11.026], ["Co", 0.0, 6.505, 14.98], ["Co", 1.224, 11.342, 11.037], ["Co", 1.224, 1.609, 13.006], ["Co", 1.224, 4.405, 14.984], ["Co", 1.224, 3.019, 5.152], ["Co", 0.0, 9.252, 5.164], ["Co", 1.224, 8.581, 14.94], ["Co", 1.224, 0.258, 9.055], ["Co", 0.0, 2.348, 14.927]], "their_moments_muB": [1.54, 1.54, 1.59, 1.59, 1.63, 1.63, 1.62, 1.63, 1.63, 1.61, 1.61, 1.61, 1.61, 1.62, 1.68, 1.68, 1.69, 1.69, 1.8, 1.8, 1.68, 1.68, 1.79, 1.69, 1.69, 1.79, 1.74, 1.79, 1.79, 1.74]}, "run_times": ["PBEsol relaxation of a bulk crystal, in VASP, 2 runs (1 atoms): 10 to 25 s each on 16 vCPUs (AMD EPYC).", "PBEsol bands of a bulk crystal, in VASP (1 atoms): 62 s on 16 vCPUs (AMD EPYC).", "r²SCAN relaxation of a bulk crystal, in VASP, 2 runs (1 atoms): 33 to 88 s each on 16 vCPUs (AMD EPYC, Intel Xeon).", "r²SCAN bands of a bulk crystal, in VASP (1 atoms): 615 s on 16 vCPUs (Intel Xeon).", "RPBE relaxation of a bulk crystal, in VASP, 2 runs (1 atoms): 8 to 26 s each on 16 vCPUs (AMD EPYC, Intel Xeon).", "RPBE bands of a bulk crystal, in VASP (1 atoms): 93 s on 16 vCPUs (AMD EPYC).", "PBEsol relaxation of a wire, in VASP, 3 runs (30 atoms): 1,528 to 2,059 s each on 32 vCPUs (AMD EPYC).", "PBEsol single point of a wire, in VASP, 5 runs (30 atoms): 1,098 to 18,163 s each on 32 vCPUs (AMD EPYC, Intel Xeon).", "PBEsol bands of a wire, in VASP (30 atoms): 4,573 s on 32 vCPUs (AMD EPYC).", "PBEsol single point of a bulk crystal, in VASP (1 atoms): 160 s on 16 vCPUs (Intel Xeon).", "r²SCAN bands of a wire, in VASP (30 atoms): 7,439 s on 32 vCPUs (AMD EPYC).", "r²SCAN single point of a wire, in VASP (30 atoms): 3,971 s on 32 vCPUs (AMD EPYC).", "r²SCAN single point of a bulk crystal, in VASP (1 atoms): 451 s on 16 vCPUs (AMD EPYC).", "RPBE bands of a wire, in VASP (30 atoms): 6,092 s on 32 vCPUs (AMD EPYC).", "RPBE single point of a wire, in VASP (30 atoms): 1,502 s on 32 vCPUs (AMD EPYC).", "RPBE single point of a bulk crystal, in VASP (1 atoms): 153 s on 16 vCPUs (AMD EPYC)."]}